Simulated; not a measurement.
{"formula": "KNiPaS3", "space_group": "Cmcm", "property": "effective masses", "method": {"name": "r²SCAN without spin–orbit coupling or phonons, as the bare bands' conductivity masses, averaged over each edge's carriers at 300 K", "program": "The DFT code and BoltzTraP2 26.3.1"}, "notes": ["A carrier's mass is the harmonic mean over directions.", "The distance to the next band is the least at one k-point, among the states within 0.1 eV of the edge.", "Values are capped at 50 mₑ. A heavier mass is only rough, and the interpolation's noise can make it far too light.", "In reality an actinide's 5f bands are much changed by spin–orbit coupling and by correlation, which are left out, so the figures for any edge that is made of them are only a rough guide.", "Coordinates of k are in the reciprocal axes of the conventional cell.", "The remaining notes are on the crystal's structure and ground state.", "Few compounds of Pa have been made, so a missing competing phase is likelier than usual.", "With spin–orbit coupling a gap in r²SCAN is usually too narrow, so it needn't be nearer the real one than the gap without."], "caution": "Some of these results are doubtful; see the notes after them.", "structure": {"cell": {"a": 3.892, "b": 14.018, "c": 10.052}, "sites": [["K", "4c", 0, 0.2583, 0.25], ["Ni", "4c", 0, 0.5276, 0.25], ["Pa", "4a", 0, 0, 0], ["S", "4c", 0, 0.9385, 0.25], ["S", "8f", 0, 0.3773, 0.5693]], "relaxed_in": "r²SCAN", "starting_structure": "a calculated one from the Alexandria database"}, "values": {"electron_mass_mₑ": 13, "electron_masses_by_direction_mₑ": {"along a": 4.8, "along c": "over 50", "along b": "over 50"}, "electron_density_of_states_mass_mₑ": 23, "effective_density_of_conduction_states_at_300_K_per_cm3": 2.8e+21, "conduction_bottom_at": "zone-boundary point k = (0.5, 0.5, 0)", "distance_to_the_next_conduction_band_eV": 0.0, "hole_mass_mₑ": 3.0, "hole_masses_by_direction_mₑ": {"along a": 1.1, "along c": 14, "along b": "over 50"}, "hole_density_of_states_mass_mₑ": 7.4, "effective_density_of_valence_states_at_300_K_per_cm3": 5e+20, "valence_top_at": "zone-boundary point k = (0, 1, 0)", "distance_to_the_next_valence_band_eV": 0.0}, "ground_state": {"method": "r²SCAN", "program": "dft", "energy_above_hull_meV_per_atom": 0, "magnetic_order": "none"}, "notes_on_the_results": {"notes": ["Electrons, whose edge lies at the zone-boundary point k = (0.5, 0.5, 0): 4.76 mₑ along a, 69 along c and 88 along b, with a harmonic mean of 12.7. Their density-of-states mass, with all bands and valleys, is 22.9 mₑ. At the edge's own wavevector, the next band lies 0.02 eV higher. Among the states within 0.1 eV of the edge, that vertical distance falls to zero.", "Holes, whose edge lies at the zone-boundary point k = (0, 1, 0): 1.08 mₑ along a, 14.5 along c and 330 along b, with a harmonic mean of 3.01. Their density-of-states mass, with all bands and valleys, is 7.37 mₑ. At the edge's own wavevector, the next band lies 0.06 eV lower. Among the states within 0.1 eV of the edge, that vertical distance falls to zero.", "HSE06 puts the conduction bottom at zone-boundary point k = (0, 1, 0), so the electrons' masses may differ from these.", "The gap of these bands, 0.66 eV, is well under HSE06's with spin–orbit coupling, 1.46, so their edges may be other states than the real ones, or have other shapes.", "The remaining notes are on the crystal's structure and ground state.", "At its size, the gap in r²SCAN is typically 20 to 40% too narrow, by our tests, and can be under half the real one."], "on_the_method": {"known_error": "We have no test on bands as narrow as its electrons' and holes', whose masses depend strongly on the functional, and whose real carriers often hop as small polarons."}}, "run_times": {"this_property": ["r²SCAN single point with band energies (12 atoms, 96 k-points, bands at 48 k-points): 30 s on 4 vCPUs (Intel Xeon).", "r²SCAN single point with band energies, 4 runs (12 atoms, 96 k-points): from 9 s (bands at 264 k-points) to 38 s (bands at 320 k-points) on 16 vCPUs, summing to 91 s.", "BoltzTraP2, band interpolation and Boltzmann transport (12 atoms, 13 bands, 522 irreducible k-points): 10 s on 4 vCPUs (AMD EPYC).", "Together these used 27 vCPU-minutes."]}}